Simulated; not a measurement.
{"material": "HfO2 with Y on 6.25% of the cation sites, compensating vacancies on 1.56% of the O sites and uncompensated vacancies on 3.12% of the O sites, stress-free", "wanted": "its permittivity, stiffness and piezoelectric constants", "series": ["HfO2 with 2 Y on cation sites, 1 anion vacancy and n uncompensated anion vacancies, in a cell of 32 formula units, stress-free: the number n changes", "Fluorite oxides with 2 Y on cation sites, 1 anion vacancy and 2 uncompensated anion vacancies, in a cell of 32 formula units, stress-free: the host changes", "HfO2 with 2 X on cation sites, 1 anion vacancy and 2 uncompensated anion vacancies, in a cell of 32 formula units, stress-free: the element X changes"], "method": "Plane-wave PAW DFT in our DFT code, at 0 K, in a neutral periodic cell of 32 formula units, Hf30Y2O61, with a smooth cutoff centred at 570 eV (510 in HSE06). Structures were searched with the learned potential PET-MAD, and relaxed on the forces of r²SCAN+rVV10. The cations are in one fixed quasi-random arrangement. Vacancies and guest anions are on the lowest sites that a search of each stress-free phase found. The search for the tetragonal phase leans against forms in which Hf and Zr lose their eighth bond, so such a form can lie lower. The cell's edges are relaxed and its angles held, but for the monoclinic one. Values in r²SCAN, PBEsol, LDA and HSE06 are each relaxed again in that functional, on its own lattice. Gaps are between the last filled and the first empty level on four k-points that include Γ, after a search for lower electronic states. Optical permittivities and Born charges are by perturbation theory, on k-points that our DFT code refines. The ions' harmonic response, the stiffness and the Berry phases are by finite differences on the k-point (¼, ¼, ¼), and in HSE06 on those four points.", "definitions": "Permittivities are relative and at fixed strain, stiffnesses are at fixed field, and piezoelectric constants are the proper ones. All are those of one domain, with no part from moving walls, hopping defects or a change of phase. Axes 1, 2 and 3 are x, y and z, which lie along or near each cell's a, b and c. In the polar phase a is the long axis, and c points along the polarisation as counted from the fluorite structure. The tetragonal phase has a cell like the fluorite's, and its fourfold axis is that of its largest shift, which is usually a. d33f is along c, with the plane across it clamped. A mean is a third of the trace. The effective polar frequency is that at which one vibration with all the Born charges' strength would give the ions' part of the permittivity. The shifts are means along axis 3, for a field or a strain along it, and linearity is tested only there. Coordinations are Hoppe's effective ones.", "known_errors": ["Mean errors of r²SCAN+rVV10 against measurements at room temperature, with marks that were set beforehand: monoclinic and polar fluorites' static permittivity, 17% on 4 values (mark 25%); bulk yttria-stabilised zirconia's static permittivity, 21% on 4 values (mark 20%) and 44% on 1 change with doping, which misses; doped tetragonal and cubic films' static permittivity, 41% on 6 values (mark 25%), which misses; yttria-stabilised zirconia's optical permittivity, 9% on 1 value (mark 10%).", "For HfO2 and its alloys alone, the sizes were off by these amounts: static permittivity −31 to +145% (8 values).", "For ZrO2 and its alloys alone, the sizes were off by these amounts: static permittivity −11 to +27% (6 values); optical permittivity +9% (1 value).", "Laboratories differ by up to about half on these permittivities. Stiffnesses, piezoelectric constants, strained films and uncompensated vacancies weren't checked against measurements.", "Against denser k-meshes, in one or two doped cells, the semilocal permittivities, stiffnesses and e33 moved by 0.2% at most, and the shears' e by under 2%, but the one k-point splits tetragonal HfO2's two equal principal values by up to 6%.", "In 16 polar cells VASP, along our DFT code's patterns of shifts, differed on average by 2.9% in the ions' part of ε33, 3.7% in e33 and 0.6% in C33.", "In 3 doped hafnias, the standard deviation between two or three quasi-random arrangements was 0 to 2% in the monoclinic phase's mean static permittivity, 1 to 5% in the polar one's, 18 to 39% in the tetragonal one's and 7 to 43% in e33.", "In 5 doped zirconias, the standard deviation between two or three quasi-random arrangements was 0 to 1% in the monoclinic phase's mean static permittivity, 1 to 10% in the polar one's, 2 to 7% in the tetragonal one's and 3 to 32% in e33."], "doubts": ["Some of these results are doubtful; see the notes after them."], "phases": {"polar orthorhombic (Pca2₁)": {"mean_static_permittivity": {"r²SCAN+rVV10": 21.0, "r²SCAN": 21.6, "PBEsol": 22.4, "LDA": 21.3, "HSE06": 20.8}, "static_permittivity_11_22_33": {"r²SCAN+rVV10": [18.9, 22.2, 21.9], "r²SCAN": [19.4, 23.0, 22.5], "PBEsol": [20.2, 24.0, 22.9], "LDA": [19.4, 22.8, 21.8], "HSE06": [18.5, 22.0, 21.8]}, "mean_optical_permittivity": {"r²SCAN+rVV10": 5.07, "r²SCAN": 5.04, "PBEsol": 5.53, "LDA": 5.57, "HSE06": 4.7}, "e33_C_per_m2": {"r²SCAN+rVV10": -1.48, "r²SCAN": -1.33, "PBEsol": -1.41, "LDA": -1.57, "HSE06": -1.31}, "e31_C_per_m2": {"r²SCAN+rVV10": -1.22, "r²SCAN": -1.41, "PBEsol": -1.19, "LDA": -0.97, "HSE06": -1.42}, "e32_C_per_m2": {"r²SCAN+rVV10": -1.26, "r²SCAN": -1.24, "PBEsol": -1.21, "LDA": -1.2, "HSE06": -1.19}, "e15_C_per_m2": {"r²SCAN+rVV10": -0.16, "r²SCAN": -0.21, "PBEsol": -0.16, "LDA": -0.1, "HSE06": -0.21}, "e24_C_per_m2": {"r²SCAN+rVV10": 0.57, "r²SCAN": 0.56, "PBEsol": 0.61, "LDA": 0.65, "HSE06": 0.48}, "d33_pm_per_V": {"r²SCAN+rVV10": -3.0, "r²SCAN": -2.3, "PBEsol": -2.9, "LDA": -3.6, "HSE06": -2.3}, "d31_pm_per_V": {"r²SCAN+rVV10": -1.6, "r²SCAN": -2.6, "PBEsol": -1.7, "LDA": -0.6, "HSE06": -2.8}, "d32_pm_per_V": {"r²SCAN+rVV10": -1.7, "r²SCAN": -1.5, "PBEsol": -1.7, "LDA": -1.7, "HSE06": -1.3}, "d15_pm_per_V": {"r²SCAN+rVV10": -1.8, "r²SCAN": -2.6, "PBEsol": -2.0, "LDA": -1.1, "HSE06": -2.7}, "d24_pm_per_V": {"r²SCAN+rVV10": 6.1, "r²SCAN": 6.1, "PBEsol": 7.2, "LDA": 7.2, "HSE06": 5.1}, "d33f_pm_per_V": {"r²SCAN+rVV10": -4.1, "r²SCAN": -3.64, "PBEsol": -4.06, "LDA": -4.4, "HSE06": -3.5}, "C11_C22_C33_GPa": {"r²SCAN+rVV10": [379, 381, 365], "r²SCAN": [360, 380, 368], "PBEsol": [361, 363, 348], "LDA": [393, 380, 358], "HSE06": [355, 387, 376]}, "C23_C13_C12_GPa": {"r²SCAN+rVV10": [126, 117, 154], "r²SCAN": [125, 110, 144], "PBEsol": [123, 116, 149], "LDA": [130, 131, 166], "HSE06": [126, 106, 141]}, "C44_C55_C66_GPa": {"r²SCAN+rVV10": [93, 87, 125], "r²SCAN": [91, 82, 120], "PBEsol": [86, 82, 118], "LDA": [90, 90, 127], "HSE06": [93, 80, 120]}, "Hill_bulk_and_shear_moduli_GPa": {"r²SCAN+rVV10": [213, 108], "r²SCAN": [207, 106], "PBEsol": [205, 101], "LDA": [220, 107], "HSE06": [207, 106]}, "gap_eV": {"r²SCAN+rVV10": 0.98, "r²SCAN": 1.04, "PBEsol": 0.83, "LDA": 0.8, "HSE06": 1.55}, "lattice_constants_A": {"r²SCAN+rVV10": [5.238, 5.036, 5.056], "r²SCAN": [5.253, 5.049, 5.073], "PBEsol": [5.234, 5.035, 5.054], "LDA": [5.188, 4.994, 5.008], "HSE06": [5.251, 5.052, 5.076]}, "what_explains_them_in_r²SCAN+rVV10": {"volume_per_cation_site_A3": 33.34, "density_g_per_cm3": 10.129, "by_element": {"Y": {"coordination": 6.4, "bond_A": 2.256, "bader_charge_e": 2.23, "mean_born_charge_e": 4.11, "shift_against_O_pm_per_MV_per_cm": 0.88, "shift_against_O_pm_per_percent_of_strain": -1.8}, "Hf": {"coordination": 6.5, "bond_A": 2.125, "bader_charge_e": 2.64, "mean_born_charge_e": 5.08, "shift_against_O_pm_per_MV_per_cm": 0.69, "shift_against_O_pm_per_percent_of_strain": -1.09}, "O": {"coordination": 3.4, "bond_A": 2.13, "bader_charge_e": -1.37, "mean_born_charge_e": -2.63}}, "largest_shear_stress_that_the_held_shape_leaves_GPa": 0.6, "anions'_mean_polar_shift_A": 0.284, "vacancies'_and_guest_anions'_sites": [{"what": "anion vacancy", "bonded_sites": ["Hf", "Hf", "Hf", "Hf"], "nearest_dopant_A": 4.2, "nearest_vacancy_A": 2.5}, {"what": "anion vacancy", "bonded_sites": ["Hf", "Hf", "Y"], "nearest_dopant_A": 2.0, "nearest_vacancy_A": 2.5}, {"what": "anion vacancy", "bonded_sites": ["Hf", "Hf", "Hf", "Hf"], "nearest_dopant_A": 5.6, "nearest_vacancy_A": 3.5}], "effective_polar_frequency_per_cm": 312, "ions'_part_of_the_permittivity_33": {"linear": 16.9, "between fields of ±1 MV/cm": 16.9}, "with_the_ions_clamped": {"e33_C_per_m2": 0.58, "C33_GPa": 426}, "ions'_part_of_e33_C_per_m2": {"linear": -2.07, "between strains of ±0.5%": -2.07}}}, "tetragonal (P4₂/nmc)": {"mean_static_permittivity": {"r²SCAN+rVV10": 40.5, "r²SCAN": 75.5, "PBEsol": 45.3, "LDA": 37.8, "HSE06": 44.2}, "static_permittivity's_principal_values": {"r²SCAN+rVV10": [20.8, 45.9, 54.9], "r²SCAN": [20.4, 46.3, 159.6], "PBEsol": [22.7, 44.8, 68.3], "LDA": [21.9, 42.9, 48.5], "HSE06": [20.4, 41.9, 70.3]}, "mean_optical_permittivity": {"r²SCAN+rVV10": 5.02, "r²SCAN": 4.98, "PBEsol": 5.51, "LDA": 5.58, "HSE06": 4.66}, "gap_eV": {"r²SCAN+rVV10": 1.33, "r²SCAN": 1.35, "PBEsol": 1.01, "LDA": 0.95, "HSE06": 2.0}, "lattice_constants_A": {"r²SCAN+rVV10": [5.149, 5.062, 5.065], "r²SCAN": [5.176, 5.078, 5.078], "PBEsol": [5.143, 5.063, 5.063], "LDA": [5.083, 5.018, 5.02], "HSE06": [5.166, 5.077, 5.079]}, "share_of_Hf_and_Zr_with_eight_bonds_of_those_that_vacancies_allow": {"r²SCAN+rVV10": 0.85, "r²SCAN": 0.64, "PBEsol": 0.8, "LDA": 0.96, "HSE06": 0.69}, "no_value": {"r²SCAN+rVV10": "It's unstable against some strain, so nothing that rests on its stiffness is given."}, "what_explains_them_in_r²SCAN+rVV10": {"volume_per_cation_site_A3": 33.0, "density_g_per_cm3": 10.234, "by_element": {"Y": {"coordination": 7.7, "bond_A": 2.316, "bader_charge_e": 2.26, "mean_born_charge_e": 4.0, "shift_against_O_pm_per_MV_per_cm": 1.94}, "Hf": {"coordination": 6.5, "bond_A": 2.137, "bader_charge_e": 2.65, "mean_born_charge_e": 5.13, "shift_against_O_pm_per_MV_per_cm": 2.05}, "O": {"coordination": 3.4, "bond_A": 2.145, "bader_charge_e": -1.38, "mean_born_charge_e": -2.65}}, "largest_shear_stress_that_the_held_shape_leaves_GPa": 0.4, "anions'_mean_tetragonal_shift_along_a_b_c_A": [0.23, 0.01, 0.05], "vacancies'_and_guest_anions'_sites": [{"what": "anion vacancy", "bonded_sites": ["Hf", "Hf", "Hf", "Hf"], "nearest_dopant_A": 4.1, "nearest_vacancy_A": 3.3}, {"what": "anion vacancy", "bonded_sites": ["Hf", "Hf", "Hf", "Hf"], "nearest_dopant_A": 4.0, "nearest_vacancy_A": 3.3}, {"what": "anion vacancy", "bonded_sites": ["Hf", "Hf", "Hf", "Hf"], "nearest_dopant_A": 4.1, "nearest_vacancy_A": 3.6}], "effective_polar_frequency_per_cm": 208, "ions'_part_of_the_permittivity_33": {"linear": 49.5, "between fields of ±1 MV/cm": 49.3}}}, "monoclinic (P2₁/c)": {"mean_static_permittivity": {"r²SCAN+rVV10": 17.6, "r²SCAN": 17.9, "PBEsol": 18.6, "LDA": 17.9, "HSE06": 17.1}, "static_permittivity's_principal_values": {"r²SCAN+rVV10": [14.8, 18.3, 19.5], "r²SCAN": [15.2, 18.6, 19.9], "PBEsol": [15.6, 19.3, 20.8], "LDA": [14.9, 18.6, 20.0], "HSE06": [14.7, 17.6, 19.0]}, "mean_optical_permittivity": {"r²SCAN+rVV10": 4.93, "r²SCAN": 4.89, "PBEsol": 5.35, "LDA": 5.41, "HSE06": 4.55}, "Hill_bulk_and_shear_moduli_GPa": {"r²SCAN+rVV10": [171, 95]}, "gap_eV": {"r²SCAN+rVV10": 1.09, "r²SCAN": 1.12, "PBEsol": 0.9, "LDA": 0.85, "HSE06": 1.62}, "lattice_constants_A": {"r²SCAN+rVV10": [5.261, 5.11, 5.196], "r²SCAN": [5.3, 5.135, 5.193], "PBEsol": [5.273, 5.116, 5.187], "LDA": [5.215, 5.067, 5.153], "HSE06": [5.31, 5.149, 5.184]}, "what_explains_them_in_r²SCAN+rVV10": {"angles_deg": [90.0, 90.0, 99.0], "volume_per_cation_site_A3": 34.49, "density_g_per_cm3": 9.793, "by_element": {"Y": {"coordination": 6.3, "bond_A": 2.239, "bader_charge_e": 2.22, "mean_born_charge_e": 4.03, "shift_against_O_pm_per_MV_per_cm": 0.48}, "Hf": {"coordination": 6.4, "bond_A": 2.12, "bader_charge_e": 2.63, "mean_born_charge_e": 5.02, "shift_against_O_pm_per_MV_per_cm": 0.5}, "O": {"coordination": 3.4, "bond_A": 2.127, "bader_charge_e": -1.37, "mean_born_charge_e": -2.6}}, "largest_shear_stress_that_the_held_shape_leaves_GPa": 0.4, "vacancies'_and_guest_anions'_sites": [{"what": "anion vacancy", "bonded_sites": ["Hf", "Hf", "Hf", "Hf"], "nearest_dopant_A": 4.0, "nearest_vacancy_A": 2.5}, {"what": "anion vacancy", "bonded_sites": ["Hf", "Hf", "Y"], "nearest_dopant_A": 2.1, "nearest_vacancy_A": 2.5}, {"what": "anion vacancy", "bonded_sites": ["Hf", "Hf", "Hf", "Hf"], "nearest_dopant_A": 5.9, "nearest_vacancy_A": 3.8}], "effective_polar_frequency_per_cm": 346, "ions'_part_of_the_permittivity_33": {"linear": 13.3, "between fields of ±1 MV/cm": 13.3}}}}, "changes": {"from": "HfO2 with Y on 6.25% of the cation sites and compensating vacancies on 1.56% of the O sites, stress-free", "the polar phase's mean static permittivity": {"r²SCAN+rVV10": 0.0, "r²SCAN": -0.1, "PBEsol": 0.1, "LDA": 0.1, "HSE06": -0.1, "methods_agree_on_the_sign": "too close to tell"}, "the polar phase's e33, in C/m²": {"r²SCAN+rVV10": -0.14, "r²SCAN": -0.12, "PBEsol": -0.15, "LDA": -0.17, "HSE06": -0.11, "methods_agree_on_the_sign": "yes"}, "the polar phase's d33 with its plane clamped, in pm/V": {"r²SCAN+rVV10": -0.66, "r²SCAN": -0.55, "PBEsol": -0.7, "LDA": -0.8, "HSE06": -0.5, "methods_agree_on_the_sign": "yes"}, "the tetragonal phase's mean static permittivity": {"r²SCAN+rVV10": -18.1, "r²SCAN": 44.5, "PBEsol": -14.1, "LDA": -4.2, "HSE06": 7.5, "methods_agree_on_the_sign": "no", "note": "In at least one method the other case's tetragonal cell is far from its pure phase."}, "the monoclinic phase's mean static permittivity": {"r²SCAN+rVV10": 0.5, "r²SCAN": 0.4, "PBEsol": 0.5, "LDA": 0.6, "HSE06": 0.2, "methods_agree_on_the_sign": "too close to tell"}}, "r²SCAN+rVV10_structure_of_the_polar_phase": {"cell_A": [[10.476, 0.0, 0.0], [0.0, 10.072, 0.0], [0.0, 0.0, 10.113]], "fractional_positions": {"Y": "0.9871 0.9949 0.9977; 0.7637 0.4918 0.7461", "Hf": "0.9852 0.9911 0.4998; 0.0193 0.7564 0.7496; 0.0171 0.7589 0.2486; 0.9842 0.4909 0.9998; 0.9839 0.4900 0.4972; 0.0168 0.2599 0.7497; 0.0170 0.2602 0.2501; 0.7689 0.9905 0.7443; 0.7678 0.9941 0.2512; 0.7368 0.7634 0.0114; 0.7357 0.7604 0.4971; 0.7662 0.4911 0.2500; 0.7348 0.2595 0.0015; 0.7334 0.2573 0.4983; 0.4793 0.9958 0.0023; 0.4842 0.9923 0.5017; 0.4993 0.7620 0.7375; 0.5156 0.7575 0.2497; 0.4850 0.4902 0.0025; 0.4855 0.4867 0.5028; 0.5168 0.2565 0.7518; 0.5161 0.2580 0.2506; 0.2652 0.9909 0.7500; 0.2662 0.9899 0.2531; 0.2341 0.7571 0.0000; 0.2321 0.7550 0.4983; 0.2688 0.4884 0.7520; 0.2676 0.4909 0.2516; 0.2324 0.2618 0.0031; 0.2338 0.2565 0.5005", "O": "0.8544 0.8523 0.8725; 0.8848 0.8523 0.6239; 0.8692 0.8556 0.3762; 0.8763 0.8495 0.1312; 0.9333 0.5963 0.8244; 0.8206 0.5925 0.5542; 0.9369 0.5867 0.3117; 0.8107 0.5866 0.0601; 0.8738 0.3462 0.8782; 0.8843 0.3523 0.6215; 0.8662 0.3551 0.3742; 0.8831 0.3596 0.1271; 0.9331 0.0872 0.7987; 0.8121 0.0833 0.5600; 0.9350 0.0896 0.3195; 0.8112 0.0959 0.0786; 0.6241 0.8940 0.6304; 0.6168 0.8939 0.3740; 0.6307 0.9007 0.1169; 0.5769 0.6528 0.5829; 0.6856 0.6634 0.3170; 0.5695 0.6583 0.0727; 0.6143 0.3898 0.8781; 0.6269 0.3859 0.6208; 0.6180 0.3966 0.3742; 0.6330 0.3942 0.1266; 0.6808 0.1508 0.8255; 0.5667 0.1573 0.5716; 0.6815 0.1609 0.3203; 0.5619 0.1629 0.0697; 0.3698 0.8539 0.8707; 0.3673 0.8545 0.3819; 0.3846 0.8551 0.1259; 0.4435 0.5870 0.8210; 0.3253 0.5961 0.5771; 0.4352 0.5918 0.3249; 0.3191 0.5903 0.0719; 0.3681 0.3535 0.8757; 0.3819 0.3525 0.6257; 0.3686 0.3558 0.3773; 0.3819 0.3549 0.1271; 0.4367 0.0834 0.8184; 0.3162 0.0848 0.5689; 0.4335 0.0888 0.3179; 0.3147 0.0874 0.0679; 0.1230 0.8867 0.8696; 0.1393 0.8916 0.6225; 0.1170 0.8944 0.3753; 0.1397 0.8885 0.1292; 0.1874 0.6557 0.8199; 0.0687 0.6568 0.5709; 0.1842 0.6587 0.3210; 0.0655 0.6624 0.0671; 0.1197 0.3962 0.8760; 0.1353 0.3948 0.6256; 0.1193 0.3936 0.3760; 0.1339 0.4032 0.1269; 0.1835 0.1590 0.8228; 0.0676 0.1601 0.5673; 0.1851 0.1599 0.3202; 0.0699 0.1739 0.0747"}}, "notes_on_the_results": {"doubts": ["In the polar phase our DFT code warned of no_initial_moments.", "In r²SCAN and HSE06 the tetragonal cell has distorted with the cell's own period, and only 64 to 69% of the Hf and Zr that could have eight bonds keep them. That can halve its permittivity. The other methods are in a less distorted form.", "In r²SCAN+rVV10 the tetragonal cell would deform if it were wholly free, so its permittivity is only that of a held cell. The other methods weren't tested for that.", "The methods disagree widely on the tetragonal phase's mean static permittivity: from 37.8 to 75.5."]}, "run_times": ["one phase's search with PET-MAD, and its r²SCAN+rVV10 relaxations in our DFT code, 3 runs (95 atoms): 756 to 1,658 s each on 4 vCPUs (AMD EPYC).", "one phase's search with PET-MAD, and its r²SCAN+rVV10 relaxations in our DFT code, 3 runs (95 atoms): 1,033 to 1,772 s each on 8 vCPUs (AMD EPYC).", "r²SCAN+rVV10 single points in our DFT code with a vacancy on each distinct site, and relaxations with steps from PET-MAD, 6 runs (93 to 94 atoms): 1,938 to 3,838 s each on 8 vCPUs (AMD EPYC).", "r²SCAN+rVV10 relaxations and responses to fields and strains, for 3 phases, in our DFT code (93 atoms): 348 s on one H200.", "the phases relaxed again in r²SCAN, in our DFT code, with steps from PET-MAD (93 atoms): 566 s on 8 vCPUs (AMD EPYC).", "r²SCAN relaxations and responses to fields and strains, for 3 phases, in our DFT code (93 atoms): 160 s on one H200.", "the phases relaxed again in PBEsol, in our DFT code, with steps from PET-MAD (93 atoms): 304 s on 8 vCPUs (AMD EPYC).", "PBEsol relaxations and responses to fields and strains, for 3 phases, in our DFT code (93 atoms): 118 s on one H200.", "the phases relaxed again in LDA, in our DFT code, with steps from PET-MAD (93 atoms): 325 s on 8 vCPUs (AMD EPYC).", "LDA relaxations and responses to fields and strains, for 3 phases, in our DFT code (93 atoms): 114 s on one H200.", "HSE06 relaxations and responses to fields and strains, for 3 phases, in our DFT code (93 atoms): 617 s on one H200."]}